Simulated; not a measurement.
{"formula": "CuInTe2", "space_group": "P-4m2", "property": "refractive index and optical absorption", "method": {"name": "r²SCAN+rVV10 by independent particles, moved to HSE06's gap, without excitons, local fields, phonons or spin–orbit coupling", "program": "dft", "known_error": "In our tests on 54 crystals with direct gaps over 1.2 eV, it missed the refractive index measured below the gap by 3% on average, while Abbe numbers were about a quarter too high, and absorption near the edge was often only half the measured."}, "notes": ["The onsets share the error of HSE06's gap. In our tests on 80 compounds of Cu or Ag, HSE06 missed the measured gap by 0.35 eV on average, and was usually too narrow.", "The remaining notes are on the crystal's structure and ground state.", "The ground state's two gaps alone don't show whether spin–orbit coupling has inverted the bands.", "r²SCAN+rVV10 puts Cu's and Ag's filled d levels too high, so such a compound's gap is typically 0.6 to 1.1 eV too narrow, and can close.", "With spin–orbit coupling a gap in r²SCAN+rVV10 is usually too narrow, unless the bands are inverted, so it needn't be nearer the real one than the gap without."], "caution": "Some of these results are doubtful; see the notes after them.", "structure": {"cell": {"a": 4.39, "c": 6.194}, "sites": [["Cu", "1a", 0, 0, 0], ["In", "1c", 0.5, 0.5, 0.5], ["Te", "2g", 0, 0.5, 0.217]], "relaxed_in": "r²SCAN+rVV10", "starting_structure": "a calculated one from the Materials Project"}, "values": {"refractive_index_at_long_wavelengths": 3.21, "electronic_permittivity": 10.3, "refractive_index_at_589_nm": 3.74, "refractive_index_at_589_nm_by_polarisation": {"across c": 3.63, "along c": 3.97}, "birefringence_at_long_wavelengths": 0.151, "birefringence_at_589_nm": 0.342, "abbe_number": null, "onset_of_direct_absorption_at_1_per_μm_eV": 0.9, "onset_above_band_gap_eV": 0.03, "onset_of_direct_absorption_at_10_per_μm_eV": 1.89, "direct_absorption_at_589_nm_per_μm": 15, "efficiency_of_an_ideal_solar_cell_0.5_μm_thick_by_direct_absorption_percent": 27.3}, "measured": ["Measured on CuInTe2 (chalcopyrite, I-42d): electronic permittivity 9.2.", "Measured on CuInTe2 (I-42d): refractive index 3.05 (300 K, long-wavelength limit).", "Measured on CuInTe2 (chalcopyrite, I-42d): refractive index 3.4."], "ground_state": {"method": "r²SCAN+rVV10", "program": "dft", "energy_above_hull_meV_per_atom": 0, "magnetic_order": "none"}, "notes_on_the_results": {"notes": ["Every transition is moved up by 0.53 eV, which makes the least direct gap 0.87 eV, as in HSE06. That is also its band gap.", "The transition across r²SCAN+rVV10's least direct gap, at Γ, is allowed: its Kane energy 2|p|²/m is 6.71 eV, as a mean over polarisations (6.3 across c and 7.5 along c). That is summed over the 3 transitions within about 0.03 eV of the lowest.", "The polarisations' onsets lie close together: their spread, from where one reaches 1 per μm to where all do, is 0.02 eV.", "Up to 8 eV, the mean ε₂, smoothed, has peaks of 8.0 at 2.4 eV and 13 at 4.6 eV.", "Light of 589 nm lies above the direct gap, so the index there is the real part of a complex one, which we haven't tested and which can change fast with the wavelength. The mean index doesn't rise from 656 nm to 486, where it is 3.60 and 3.21, so it has no Abbe number.", "Sunlight (AM1.5G) offers 52.1 mA/cm² above the band gap of 0.87 eV, of which a film 500 nm thick on a mirror, with no reflection at its front, absorbs 50.6. With only the radiative loss of a perfect absorber with that gap, a film's efficiency would be 27.3%. That is as uncertain as the absorption near the edge.", "The shift exceeds the gap that it corrects, so the strength of the absorption near the edge is uncertain.", "Spin–orbit coupling, which is left out, narrows the least direct gap by 0.24 eV, and may move the onsets by as much."]}, "run_times": {"this_property": ["HSE06 single point (4 atoms, 108 k-points): 10 s on 16 vCPUs (AMD EPYC).", "HSE06 single point (4 atoms, 108 k-points): 16 s on 16 vCPUs (AMD EPYC).", "r²SCAN+rVV10 single point with independent-particle optics, 2 runs (4 atoms, 256 k-points): 14 s (1 k-point for the optics, 6 empty bands) and 60 s (22 empty bands) on 4 vCPUs (AMD EPYC).", "Together these used 12 vCPU-minutes."]}}